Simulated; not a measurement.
{"material": "amorphous Zr₀.₉Ga₀.₁O₁.₉₅ on GaP", "family": "amorphous insulators on silicon, germanium and other cubic channels", "design": {"channel": "GaP", "host": "Zr", "guest": "Ga", "share": 0.1, "nitrogen": 0}, "what": "one periodic stack of amorphous Zr₀.₉Ga₀.₁O₁.₉₅ and GaP(001), with two interfaces", "formula": "Ga52Zr36O90P40", "method": "A stack is periodic, with two abrupt interfaces on GaP(001), and has no native oxide, interlayer, hydrogen or fixed charge. Both of the channel's faces end in Ga. The insulator has just enough extra anions to take the electrons of the faces' cut bonds. The insulator was melted and quenched between the faces by the learned potential PET-MAD, with every mass set to 25 u, under restraints that keep the channel whole, its back bonds free of anions, the anions apart and the film unpolarised. Then r²SCAN relaxed it for up to about eight steps at one k-point, with the channel's inner planes held, and lined up the two sides by the potentials at their atoms. The insulator's edges are medians over 6 cells of the glass alone, which PET-MAD quenched and r²SCAN relaxed. They are from PBE0 with 1/ε∞ of exact exchange, in one snapshot of PET-MAD's zero-point and 300 K vibrations. The channel's edges are HSE06's at r²SCAN's lattice, with the valence edge raised as spin–orbit coupling raises r²SCAN's. The code is our DFT code, but for the channel's lattice and spin–orbit shift and the glass's ε∞, which are VASP's.", "check_against_measurements": {"summary": "This method failed its check, against internal photoemission from one group on 12 channels and photoemission from seven groups on silicon. Between channels, a change in the insulator's conduction edge over the channel's valence edge was 0.68 eV off (root mean square), where 0.5 was allowed and predicting no change gives 0.70. A change of insulator was 0.69 eV off for electrons, against 0.64, and 0.87 for holes, against 0.92. Without silica, both were about twice as far off as predicting no change. Against internal photoemission, the conduction edges of insulators other than silica lay 0.5 eV too low on silicon, on average, and 0.5 eV too high on germanium. Barriers for holes were 0.7 eV too high on average, and Al₂O₃'s and HfO₂'s on silicon 0.9 to 2.3 eV too high. Nine of the alloy channels weren't compared, SiGe among them. The channel's gap, which the barrier for electrons subtracts, is unchecked, as are the density, the permittivity and the bonds.", "properties": {}}, "caveats": ["The potential feels no long-range field, and it sets where the ions near the interface end up, and so the interface's dipole. Melting eight pairs again in r²SCAN moved their mean barriers by up to 0.7 eV, and the standard errors leave that out.", "A stack has a gap if r²SCAN gives it over 0.3 eV at its one k-point. The others are averaged in, and the mean is unsound if they are the majority.", "By our own rule, a cell is partly crystallised if its cations' strongest Bragg peak is over half a perfect crystal's. Glassy ones have 0.15 to 0.4 of it, and some lie between.", "The hybrid's gaps of these glasses can miss those of real films by about 2 eV either way. Silica's is 9.9 eV against a measured 8.9 (Afanas'ev and Stesmans, 2000)."], "this_stack": {"electron_barrier_ev": 0.738, "hole_barrier_ev": 2.671, "r2scan_gap_at_one_k_point_ev": 2.131}, "mean_of_all_stacks": {"electron_barrier_ev": 0.969, "hole_barrier_ev": 2.44, "percent_with_a_gap": 100.0}, "partly_crystallised": false, "strongest_bragg_peak_of_the_cations": 0.308, "mean_atom_of_the_channel_faces": {"bonds_to_insulator_anions": 2.125, "bonds_to_insulator_cations": 0.0, "bonds_along_the_face": 0.0, "share_with_under_four_bonds": 0.0}, "largest_force_left_ev_angstrom": 0.082, "quench_ps": 13.8, "structure_from_learned_potential": {"lattice_angstrom": [[10.9, 0.0, 0.0], [0.0, 10.9, 0.0], [0.0, 0.0, 30.633]], "sites_fractional": [["Ga", 0.0037, 0.0067, 0.4396], ["Ga", 0.2254, 0.2296, 0.4416], ["Ga", 0.9833, 0.4691, 0.4536], ["Ga", 0.2885, 0.7939, 0.459], ["Ga", 0.5337, 0.0039, 0.4435], ["Ga", 0.7523, 0.2473, 0.4426], ["Ga", 0.5161, 0.5258, 0.4463], ["Ga", 0.7223, 0.7566, 0.447], ["P", 0.1194, 0.3767, 0.401], ["P", 0.3836, 0.1269, 0.4041], ["P", 0.1392, 0.8774, 0.4034], ["P", 0.3703, 0.6345, 0.4047], ["P", 0.6274, 0.3822, 0.4025], ["P", 0.8746, 0.1266, 0.3967], ["P", 0.628, 0.8756, 0.3933], ["P", 0.8762, 0.6279, 0.4107], ["Ga", 0.0019, 0.2515, 0.3547], ["Ga", 0.2546, 0.0027, 0.3569], ["Ga", 0.0049, 0.7502, 0.3605], ["Ga", 0.2512, 0.5052, 0.3583], ["Ga", 0.5015, 0.2553, 0.3575], ["Ga", 0.753, 0.0027, 0.3531], ["Ga", 0.4942, 0.7459, 0.3554], ["Ga", 0.7558, 0.5057, 0.3585], ["P", 0.125, 0.125, 0.3114], ["P", 0.375, 0.375, 0.3114], ["P", 0.125, 0.625, 0.3114], ["P", 0.375, 0.875, 0.3114], ["P", 0.625, 0.125, 0.3114], ["P", 0.875, 0.375, 0.3114], ["P", 0.625, 0.625, 0.3114], ["P", 0.875, 0.875, 0.3114], ["Ga", 0.0, 0.0, 0.2669], ["Ga", 0.25, 0.25, 0.2669], ["Ga", 0.0, 0.5, 0.2669], ["Ga", 0.25, 0.75, 0.2669], ["Ga", 0.5, 0.0, 0.2669], ["Ga", 0.75, 0.25, 0.2669], ["Ga", 0.5, 0.5, 0.2669], ["Ga", 0.75, 0.75, 0.2669], ["P", 0.125, 0.375, 0.2224], ["P", 0.375, 0.125, 0.2224], ["P", 0.125, 0.875, 0.2224], ["P", 0.375, 0.625, 0.2224], ["P", 0.625, 0.375, 0.2224], ["P", 0.875, 0.125, 0.2224], ["P", 0.625, 0.875, 0.2224], ["P", 0.875, 0.625, 0.2224], ["Ga", 0.0, 0.25, 0.1779], ["Ga", 0.25, 0.0, 0.1779], ["Ga", 0.0, 0.75, 0.1779], ["Ga", 0.25, 0.5, 0.1779], ["Ga", 0.5, 0.25, 0.1779], ["Ga", 0.75, 0.0, 0.1779], ["Ga", 0.5, 0.75, 0.1779], ["Ga", 0.75, 0.5, 0.1779], ["P", 0.125, 0.125, 0.1334], ["P", 0.375, 0.375, 0.1334], ["P", 0.125, 0.625, 0.1334], ["P", 0.375, 0.875, 0.1334], ["P", 0.625, 0.125, 0.1334], ["P", 0.875, 0.375, 0.1334], ["P", 0.625, 0.625, 0.1334], ["P", 0.875, 0.875, 0.1334], ["Ga", 0.0005, 0.9951, 0.0889], ["Ga", 0.2483, 0.2525, 0.0882], ["Ga", 0.0047, 0.496, 0.088], ["Ga", 0.2527, 0.7488, 0.0871], ["Ga", 0.5013, 0.9976, 0.0901], ["Ga", 0.7435, 0.2591, 0.0881], ["Ga", 0.4973, 0.5011, 0.0854], ["Ga", 0.7566, 0.7473, 0.0892], ["P", 0.1296, 0.3766, 0.0413], ["P", 0.3711, 0.1168, 0.0457], ["P", 0.116, 0.8586, 0.0409], ["P", 0.3742, 0.6286, 0.0388], ["P", 0.6163, 0.3762, 0.0364], ["P", 0.8788, 0.1335, 0.0502], ["P", 0.6313, 0.8759, 0.0468], ["P", 0.8808, 0.622, 0.0439], ["Ga", 0.003, 0.242, 0.9996], ["Ga", 0.2256, 0.0062, 0.0047], ["Ga", 0.0135, 0.7127, 0.9906], ["Ga", 0.2366, 0.5113, 0.9911], ["Ga", 0.4899, 0.2226, 0.9952], ["Ga", 0.7383, 0.026, 0.0092], ["Ga", 0.5278, 0.7405, 0.0006], ["Ga", 0.7455, 0.52, 0.9973], ["O", 0.7562, 0.1666, 0.7157], ["O", 0.9798, 0.218, 0.786], ["O", 0.0366, 0.4909, 0.6298], ["O", 0.9469, 0.7959, 0.9433], ["Zr", 0.739, 0.6715, 0.91], ["O", 0.4729, 0.1484, 0.7672], ["O", 0.9688, 0.1236, 0.6585], ["O", 0.0757, 0.4908, 0.8609], ["O", 0.5475, 0.8086, 0.5683], ["O", 0.3036, 0.0376, 0.8636], ["O", 0.6562, 0.6546, 0.9748], ["Zr", 0.1914, 0.3257, 0.7194], ["Zr", 0.866, 0.3044, 0.7459], ["O", 0.9019, 0.9699, 0.8403], ["Zr", 0.1964, 0.6262, 0.5314], ["O", 0.9197, 0.9379, 0.4869], ["Ga", 0.5198, 0.7749, 0.5082], ["Zr", 0.0958, 0.1664, 0.5307], ["O", 0.6854, 0.4088, 0.7259], ["Zr", 0.6472, 0.0643, 0.7667], ["O", 0.8762, 0.7137, 0.7712], ["Zr", 0.714, 0.563, 0.7671], ["O", 0.1666, 0.5297, 0.784], ["O", 0.1996, 0.5185, 0.6977], ["Zr", 0.2593, 0.8588, 0.8201], ["O", 0.8283, 0.034, 0.9581], ["O", 0.0413, 0.686, 0.5636], ["O", 0.3672, 0.682, 0.693], ["O", 0.604, 0.6533, 0.4731], ["O", 0.3935, 0.2119, 0.9427], ["O", 0.0272, 0.3247, 0.5615], ["O", 0.6297, 0.1355, 0.9784], ["O", 0.2518, 0.2631, 0.5027], ["O", 0.6358, 0.4774, 0.8221], ["O", 0.1022, 0.5189, 0.4928], ["O", 0.445, 0.0384, 0.5984], ["O", 0.2708, 0.9808, 0.9454], ["Zr", 0.4261, 0.3681, 0.9044], ["Zr", 0.9997, 0.6139, 0.8127], ["O", 0.7439, 0.2116, 0.8], ["O", 0.3783, 0.393, 0.73], ["Zr", 0.4088, 0.8502, 0.6134], ["O", 0.5137, 0.9338, 0.7315], ["O", 0.4315, 0.1847, 0.6841], ["Ga", 0.7441, 0.2081, 0.9397], ["O", 0.8507, 0.2826, 0.6161], ["O", 0.0977, 0.582, 0.9656], ["O", 0.6186, 0.3407, 0.9162], ["O", 0.4757, 0.43, 0.493], ["Zr", 0.1926, 0.1602, 0.9192], ["Zr", 0.5325, 0.3515, 0.6901], ["O", 0.8289, 0.7185, 0.641], ["O", 0.427, 0.2627, 0.5846], ["O", 0.3636, 0.6858, 0.5068], ["O", 0.2765, 0.4866, 0.5716], ["O", 0.3692, 0.4943, 0.8466], ["Zr", 0.3191, 0.5713, 0.7452], ["Zr", 0.7763, 0.8432, 0.8174], ["Zr", 0.9128, 0.1605, 0.8423], ["Zr", 0.294, 0.5389, 0.6403], ["Ga", 0.2138, 0.423, 0.8318], ["Zr", 0.6756, 0.3174, 0.8516], ["O", 0.8731, 0.3412, 0.8688], ["O", 0.4888, 0.8441, 0.9556], ["O", 0.0209, 0.8693, 0.7026], ["Ga", 0.5727, 0.1629, 0.5891], ["O", 0.2357, 0.3364, 0.6494], ["O", 0.9076, 0.1342, 0.5342], ["O", 0.2752, 0.0084, 0.7794], ["Zr", 0.8499, 0.8127, 0.7082], ["O", 0.8158, 0.5008, 0.5646], ["O", 0.7013, 0.033, 0.5924], ["O", 0.5091, 0.5872, 0.7578], ["O", 0.6358, 0.9724, 0.8199], ["O", 0.6661, 0.1056, 0.4683], ["Zr", 0.0372, 0.2992, 0.6287], ["Zr", 0.0252, 0.8693, 0.5415], ["Zr", 0.7826, 0.1307, 0.6514], ["O", 0.6235, 0.2369, 0.6426], ["O", 0.7442, 0.8492, 0.8906], ["Zr", 0.9757, 0.4302, 0.915], ["O", 0.6725, 0.869, 0.4922], ["Zr", 0.3686, 0.3659, 0.5358], ["O", 0.1059, 0.7682, 0.8234], ["O", 0.4972, 0.2515, 0.8484], ["O", 0.0482, 0.9019, 0.6076], ["O", 0.008, 0.3331, 0.7028], ["Zr", 0.3501, 0.1728, 0.8185], ["O", 0.2944, 0.7076, 0.6051], ["O", 0.879, 0.4721, 0.7783], ["O", 0.1499, 0.9999, 0.5373], ["O", 0.1509, 0.7844, 0.4985], ["O", 0.8616, 0.3523, 0.4781], ["O", 0.266, 0.2852, 0.8718], ["O", 0.152, 0.1543, 0.603], ["O", 0.2016, 0.1432, 0.7003], ["Zr", 0.7633, 0.0181, 0.522], ["O", 0.2977, 0.966, 0.6593], ["Zr", 0.8986, 0.9429, 0.9102], ["O", 0.8319, 0.8588, 0.5606], ["Zr", 0.5247, 0.752, 0.7176], ["O", 0.8767, 0.2977, 0.9616], ["O", 0.3542, 0.7359, 0.7857], ["Zr", 0.4169, 0.9355, 0.9103], ["O", 0.8613, 0.6561, 0.8561], ["O", 0.3489, 0.4644, 0.9496], ["O", 0.5774, 0.6251, 0.8888], ["O", 0.2311, 0.2887, 0.7887], ["O", 0.8334, 0.5313, 0.9424], ["Zr", 0.7117, 0.8456, 0.6104], ["Zr", 0.4901, 0.635, 0.8324], ["O", 0.0931, 0.1377, 0.4631], ["Zr", 0.9224, 0.5992, 0.6016], ["O", 0.7715, 0.9406, 0.6657], ["Zr", 0.0917, 0.9854, 0.6594], ["O", 0.3855, 0.8007, 0.8673], ["O", 0.1177, 0.1228, 0.9814], ["O", 0.6962, 0.688, 0.7145], ["O", 0.7765, 0.9265, 0.7547], ["O", 0.6764, 0.2212, 0.545], ["O", 0.6395, 0.72, 0.8043], ["O", 0.7577, 0.1441, 0.8842], ["O", 0.5484, 0.811, 0.6523], ["O", 0.4639, 0.4754, 0.6502], ["Zr", 0.3634, 0.0463, 0.7221], ["O", 0.1058, 0.3196, 0.9365], ["Zr", 0.3203, 0.1611, 0.6299], ["Zr", 0.8343, 0.3222, 0.5487], ["O", 0.4273, 0.8962, 0.4754], ["O", 0.0346, 0.0961, 0.8916]]}, "structure_after_r2scan": {"lattice_angstrom": [[10.9, 0.0, 0.0], [0.0, 10.9, 0.0], [0.0, 0.0, 30.633]], "sites_fractional": [["Ga", 0.0008, 0.0044, 0.4401], ["Ga", 0.2238, 0.2267, 0.4419], ["Ga", 0.9825, 0.4645, 0.454], ["Ga", 0.2861, 0.7889, 0.4593], ["Ga", 0.5303, 0.0005, 0.4438], ["Ga", 0.75, 0.2449, 0.4435], ["Ga", 0.5134, 0.5228, 0.4462], ["Ga", 0.7199, 0.753, 0.4475], ["P", 0.1187, 0.3744, 0.401], ["P", 0.3823, 0.1253, 0.4043], ["P", 0.1381, 0.876, 0.404], ["P", 0.3684, 0.6326, 0.4046], ["P", 0.6265, 0.3805, 0.4026], ["P", 0.8721, 0.1249, 0.397], ["P", 0.6272, 0.8733, 0.3937], ["P", 0.8753, 0.6256, 0.4115], ["Ga", 0.0005, 0.2499, 0.3549], ["Ga", 0.2531, 0.0014, 0.3571], ["Ga", 0.0038, 0.7491, 0.3608], ["Ga", 0.2498, 0.5034, 0.3581], ["Ga", 0.5008, 0.2539, 0.3574], ["Ga", 0.7513, 0.0009, 0.3531], ["Ga", 0.4933, 0.7448, 0.3555], ["Ga", 0.7551, 0.5048, 0.3588], ["P", 0.125, 0.125, 0.3114], ["P", 0.375, 0.375, 0.3114], ["P", 0.125, 0.625, 0.3114], ["P", 0.375, 0.875, 0.3114], ["P", 0.625, 0.125, 0.3114], ["P", 0.875, 0.375, 0.3114], ["P", 0.625, 0.625, 0.3114], ["P", 0.875, 0.875, 0.3114], ["Ga", 0.0, 0.0, 0.2669], ["Ga", 0.25, 0.25, 0.2669], ["Ga", 0.0, 0.5, 0.2669], ["Ga", 0.25, 0.75, 0.2669], ["Ga", 0.5, 0.0, 0.2669], ["Ga", 0.75, 0.25, 0.2669], ["Ga", 0.5, 0.5, 0.2669], ["Ga", 0.75, 0.75, 0.2669], ["P", 0.125, 0.375, 0.2224], ["P", 0.375, 0.125, 0.2224], ["P", 0.125, 0.875, 0.2224], ["P", 0.375, 0.625, 0.2224], ["P", 0.625, 0.375, 0.2224], ["P", 0.875, 0.125, 0.2224], ["P", 0.625, 0.875, 0.2224], ["P", 0.875, 0.625, 0.2224], ["Ga", 0.0, 0.25, 0.1779], ["Ga", 0.25, 0.0, 0.1779], ["Ga", 0.0, 0.75, 0.1779], ["Ga", 0.25, 0.5, 0.1779], ["Ga", 0.5, 0.25, 0.1779], ["Ga", 0.75, 0.0, 0.1779], ["Ga", 0.5, 0.75, 0.1779], ["Ga", 0.75, 0.5, 0.1779], ["P", 0.125, 0.125, 0.1334], ["P", 0.375, 0.375, 0.1334], ["P", 0.125, 0.625, 0.1334], ["P", 0.375, 0.875, 0.1334], ["P", 0.625, 0.125, 0.1334], ["P", 0.875, 0.375, 0.1334], ["P", 0.625, 0.625, 0.1334], ["P", 0.875, 0.875, 0.1334], ["Ga", 0.0005, 0.9945, 0.0887], ["Ga", 0.2479, 0.2522, 0.0881], ["Ga", 0.0045, 0.4959, 0.088], ["Ga", 0.251, 0.7486, 0.0869], ["Ga", 0.5009, 0.9975, 0.0902], ["Ga", 0.7435, 0.2583, 0.0883], ["Ga", 0.496, 0.5012, 0.0854], ["Ga", 0.7555, 0.7475, 0.0894], ["P", 0.1276, 0.3751, 0.0406], ["P", 0.3689, 0.1144, 0.0455], ["P", 0.1116, 0.855, 0.0399], ["P", 0.371, 0.6272, 0.0384], ["P", 0.6138, 0.3734, 0.0363], ["P", 0.8781, 0.1325, 0.0499], ["P", 0.6296, 0.8747, 0.0465], ["P", 0.8772, 0.6195, 0.0439], ["Ga", 0.0022, 0.2389, 0.9984], ["Ga", 0.2243, 0.0023, 0.0045], ["Ga", 0.0048, 0.7078, 0.9892], ["Ga", 0.2321, 0.51, 0.9902], ["Ga", 0.4882, 0.22, 0.995], ["Ga", 0.736, 0.0252, 0.0091], ["Ga", 0.5256, 0.7383, 0.0006], ["Ga", 0.7425, 0.5158, 0.997], ["O", 0.7551, 0.1616, 0.7159], ["O", 0.9788, 0.215, 0.7858], ["O", 0.044, 0.4876, 0.6287], ["O", 0.9271, 0.7858, 0.9422], ["Zr", 0.7421, 0.676, 0.9123], ["O", 0.4705, 0.146, 0.7668], ["O", 0.967, 0.1164, 0.6579], ["O", 0.0718, 0.4878, 0.8611], ["O", 0.5435, 0.8008, 0.5693], ["O", 0.304, 0.0371, 0.8642], ["O", 0.6543, 0.6517, 0.9751], ["Zr", 0.1874, 0.3191, 0.7203], ["Zr", 0.863, 0.3005, 0.7462], ["O", 0.8971, 0.9675, 0.8392], ["Zr", 0.1952, 0.6197, 0.532], ["O", 0.9155, 0.9319, 0.4865], ["Ga", 0.5167, 0.7698, 0.5088], ["Zr", 0.0937, 0.163, 0.5304], ["O", 0.6821, 0.4044, 0.7254], ["Zr", 0.6442, 0.0607, 0.7664], ["O", 0.8733, 0.7088, 0.7704], ["Zr", 0.7099, 0.5575, 0.7663], ["O", 0.165, 0.5271, 0.7846], ["O", 0.1963, 0.5114, 0.6983], ["Zr", 0.2585, 0.855, 0.8202], ["O", 0.8285, 0.032, 0.9584], ["O", 0.0364, 0.6787, 0.5623], ["O", 0.3649, 0.6796, 0.6939], ["O", 0.6015, 0.6497, 0.473], ["O", 0.391, 0.2116, 0.9426], ["O", 0.025, 0.3189, 0.5619], ["O", 0.6269, 0.132, 0.9774], ["O", 0.2523, 0.2567, 0.5031], ["O", 0.6335, 0.4762, 0.8221], ["O", 0.1033, 0.5122, 0.4928], ["O", 0.4416, 0.0297, 0.5988], ["O", 0.2715, 0.9785, 0.9452], ["Zr", 0.424, 0.3663, 0.9048], ["Zr", 0.9965, 0.6116, 0.8128], ["O", 0.7427, 0.2088, 0.8002], ["O", 0.374, 0.3866, 0.7296], ["Zr", 0.4051, 0.8416, 0.6149], ["O", 0.5119, 0.9316, 0.7314], ["O", 0.4273, 0.1795, 0.6839], ["Ga", 0.7421, 0.2055, 0.9395], ["O", 0.8489, 0.2767, 0.6165], ["O", 0.0914, 0.5781, 0.9641], ["O", 0.6175, 0.3383, 0.9158], ["O", 0.4726, 0.4238, 0.4919], ["Zr", 0.1915, 0.1553, 0.9192], ["Zr", 0.5274, 0.3464, 0.6899], ["O", 0.8261, 0.714, 0.6411], ["O", 0.4235, 0.2541, 0.5851], ["O", 0.3617, 0.6801, 0.507], ["O", 0.2743, 0.4779, 0.5711], ["O", 0.368, 0.4928, 0.8474], ["Zr", 0.3167, 0.5664, 0.7451], ["Zr", 0.7716, 0.8393, 0.8172], ["Zr", 0.9118, 0.1577, 0.8421], ["Zr", 0.2844, 0.5299, 0.6398], ["Ga", 0.2118, 0.4218, 0.8326], ["Zr", 0.6747, 0.3161, 0.8515], ["O", 0.8716, 0.338, 0.8684], ["O", 0.4879, 0.8405, 0.955], ["O", 0.0184, 0.8595, 0.7017], ["Ga", 0.5695, 0.1561, 0.5894], ["O", 0.2302, 0.3277, 0.6501], ["O", 0.9039, 0.1315, 0.5327], ["O", 0.2756, 0.005, 0.7803], ["Zr", 0.8467, 0.8065, 0.7081], ["O", 0.816, 0.496, 0.5662], ["O", 0.6974, 0.0281, 0.5919], ["O", 0.5051, 0.5788, 0.7574], ["O", 0.6324, 0.9698, 0.8197], ["O", 0.6633, 0.1021, 0.4687], ["Zr", 0.0359, 0.293, 0.6286], ["Zr", 0.022, 0.8626, 0.541], ["Zr", 0.7803, 0.1251, 0.6516], ["O", 0.6208, 0.2302, 0.6429], ["O", 0.739, 0.8516, 0.8896], ["Zr", 0.9738, 0.4274, 0.9158], ["O", 0.6691, 0.8647, 0.4928], ["Zr", 0.37, 0.3595, 0.5357], ["O", 0.105, 0.7635, 0.8226], ["O", 0.4963, 0.2515, 0.848], ["O", 0.049, 0.8935, 0.6073], ["O", 0.0044, 0.328, 0.7027], ["Zr", 0.3495, 0.1712, 0.8189], ["O", 0.2895, 0.6991, 0.6051], ["O", 0.8757, 0.4684, 0.7778], ["O", 0.1433, 0.995, 0.536], ["O", 0.1489, 0.7782, 0.4985], ["O", 0.859, 0.3496, 0.4788], ["O", 0.2635, 0.2836, 0.8719], ["O", 0.1496, 0.1472, 0.6028], ["O", 0.198, 0.1365, 0.7013], ["Zr", 0.7614, 0.013, 0.5216], ["O", 0.2937, 0.9602, 0.6595], ["Zr", 0.893, 0.9422, 0.9095], ["O", 0.8294, 0.8563, 0.5611], ["Zr", 0.5222, 0.7483, 0.7198], ["O", 0.8744, 0.2954, 0.961], ["O", 0.3536, 0.7336, 0.7849], ["Zr", 0.4181, 0.9335, 0.9101], ["O", 0.8576, 0.6592, 0.8554], ["O", 0.3455, 0.4645, 0.9489], ["O", 0.5822, 0.6301, 0.8876], ["O", 0.2298, 0.2863, 0.7891], ["O", 0.8318, 0.5284, 0.9422], ["Zr", 0.7078, 0.8401, 0.6106], ["Zr", 0.4894, 0.6334, 0.8329], ["O", 0.0892, 0.1371, 0.4627], ["Zr", 0.9226, 0.5946, 0.6025], ["O", 0.7688, 0.9355, 0.6653], ["Zr", 0.089, 0.9774, 0.6593], ["O", 0.3857, 0.7993, 0.8666], ["O", 0.117, 0.119, 0.9809], ["O", 0.6923, 0.6815, 0.7139], ["O", 0.772, 0.9215, 0.7542], ["O", 0.6712, 0.2215, 0.5459], ["O", 0.6324, 0.7201, 0.8005], ["O", 0.7569, 0.1402, 0.8842], ["O", 0.5456, 0.8067, 0.6535], ["O", 0.4552, 0.4663, 0.6494], ["Zr", 0.361, 0.0426, 0.7226], ["O", 0.1027, 0.3149, 0.9366], ["Zr", 0.3171, 0.1534, 0.6297], ["Zr", 0.8304, 0.3179, 0.5491], ["O", 0.4251, 0.8911, 0.4752], ["O", 0.0334, 0.0918, 0.8908]]}, "definitions": "The barrier for holes is the channel's valence edge less the insulator's, and that for electrons is the insulator's conduction edge less the channel's. By our own rule, the glass's valence edge passes over one filled level for every 20 anions, which in oxides usually puts it 0.2 to 0.7 eV under the highest, and with nitrogen can put it further. Its conduction edge passes over up to as many empty levels that are spread over fewer than ten atoms.", "run_times": ["r²SCAN and HSE06 on the channel's crystal in our DFT code (8 atoms): 15 s on 16 vCPUs (AMD EPYC).", "melt, quench and vibrations of the glass with PET-MAD, 6 runs (103 atoms): 2,707 to 3,228 s each on 4 vCPUs (AMD EPYC).", "r²SCAN relaxation of the glass in our DFT code, 6 runs (103 atoms): 132 to 308 s each on 16 vCPUs (AMD EPYC).", "levels of the glass in our DFT code, once with HSE06 and twice with dielectric-dependent PBE0, 6 runs (103 atoms): 269 to 403 s each on 16 vCPUs (AMD EPYC, Intel Xeon).", "melt and quench of the insulator on the channel with PET-MAD, 10 runs (218 atoms): 753 to 1,411 s each on 16 vCPUs (AMD EPYC, Intel Xeon).", "r²SCAN relaxation of the stack in our DFT code, 10 runs (218 atoms): 116 to 218 s each on 16 vCPUs (AMD EPYC)."]}